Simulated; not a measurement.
{"conductor": "Os2Al3 (Os2Al3 type)", "space_group": "I4/mmm (139)", "shape": "a free-standing wire along [110]", "atoms_in_the_bare_cut's_repeat": "Al21Os14", "nominal_diameter_nm_at_r²SCAN's_lattice": 1.18, "series": ["The wires of Os2Al3 (Os2Al3 type) along [110]", "Conductors' bare wires of about 1.25 nm in diameter"], "about": "The ballistic conductance counts the channels that are open along the current, with the atoms at rest. It's the most that this perfect periodic structure could pass, with ideal contacts, and isn't a resistivity: a real line conducts far less once it's longer than a mean free path, and roughness can scatter its surface's states most.", "method": "Plane-wave PAW DFT in VASP, in r²SCAN, PBEsol and RPBE, at 450 eV, with the datasets Al and Os, about 11 Å of vacuum and no dipole correction. The structure is r²SCAN's, and in PBEsol and RPBE it's scaled evenly to that method's own bulk volume, without being relaxed again. The self-consistent run, which gives the work function, has a Gaussian smearing of 0.06 eV, and k-points that span 60 Å or more. In its fixed potential we took the bands and their slopes at 45 k-points in r²SCAN, on a mesh that is 3 times as fine near the Fermi level. Our own script then continued each level linearly across its cell of that mesh, found the chemical potential at 300 K, and averaged the number of open channels over the electrons' energies. The bulk's values are calculated likewise, along the same direction. The nominal diameter and cross-section are those of a cylinder that holds the conductor's atoms at the bulk's mean volume for an atom. The excess energy is at 0 K, over as much of the bulk crystal as its atoms make. 1 fΩ m² is 10⁻¹⁵ Ω m², and one quantum is 77.5 µS.", "structure_found_by": "Of the round cuts of about this diameter through the crystal, we took the one that breaks the fewest bonds for its girth and keeps near the formula, by a count of bonds and not by DFT. It keeps r²SCAN's bulk lattice along its axis, in the shortest repeat. PBEsol relaxed all its atoms, both as cut and from a shaken start with no symmetry. The shaken one ended no lower, to within 10 meV, so r²SCAN then relaxed the other. Longer repeats and other packings weren't searched, so it needn't be the lowest form, and a real wire might reconstruct or break up. r²SCAN's relaxation has 0.1 eV of smearing, and k-points that span 80 Å or more. With those it also tried a start with parallel moments and one with mixed signs. The cell is 0.027 eV lower with moments, so it was relaxed again with them, and the other methods start from those. Each method's final run also started from larger moments, whose state is taken, with no further relaxation, if it's over 3 meV lower. Another magnetic order may be lower still.", "tests": "Our sums gave free electrons' exact conductance within 1% in one, two and three dimensions, but they can miscount at a node or a small gap, usually upwards, unless the mesh there is very fine. Several metals' bulk conductances are within about 1% of those that a second code, our DFT code, gave by another method, and CoSi's and CuAl2's within 3%. A finer mesh moved most tested bulks' by at most about 1%. In six wires, of Cu, Ru, Mo, NiAl, CoSi and NbAs, a cutoff of 600 eV, 5 Å more vacuum or denser k-points in the self-consistent run moved r²SCAN's conductance by at most 1.3%, its excess energy by 0.2% and its work function by 0.09 eV (2%). Two other settings matter more. ", "lab_check": "The conductance hasn't been checked against measurements. The work functions missed our check, on 24 clean faces of ten elements, in films of 1.5 nm or more, against Derry, Kern and Worth's recommended values (as arXiv:1902.07811 quotes them). On average r²SCAN's were 0.28 eV (5.9%) off, PBEsol's 0.20 eV (4.2%) and RPBE's 0.41 eV (8.7%), mostly too low, where our mark was 5%. Their changes between faces were 38 to 43% off, against a mark of 35%, though about 89% had the right sign.", "doubts": ["Some of these results are doubtful; see the notes after them."], "results": {"r²SCAN": {"ballistic_conductance_along": {"[110]": {"in_quanta_of_2e2_over_h": 4.06, "per_area_of_the_cross_section_per_fOhm_m2": 0.289, "the_bulk's_per_fOhm_m2": 0.558, "over_the_bulk's": 0.518, "quanta_with_the_chemical_potential_shifted_by_eV": {"-0.2": 5.67, "-0.1": 4.67, "+0.1": 4.36, "+0.2": 5.37}, "percent_in_the_up_spin": 58, "conductivity_over_the_bulk's_if_all_states_had_one_lifetime": 0.268}}, "density_of_states_at_the_chemical_potential_per_eV_and_atom_of_the_conductor": 0.339, "the_bulk's_density_of_states": 0.296, "work_function_eV": 4.32, "excess_energy_eV_per_atom": 0.743, "excess_energy_per_nominal_surface_J_m2": 2.56, "moments_in_the_atoms'_spheres_muB": {"least": -0.05, "most": 0.75, "sum": 1.27}}, "PBEsol": {"lengths_scaled_by": 0.9995, "ballistic_conductance_along": {"[110]": {"in_quanta_of_2e2_over_h": 4.57, "per_area_of_the_cross_section_per_fOhm_m2": 0.326, "the_bulk's_per_fOhm_m2": 0.579, "over_the_bulk's": 0.562, "quanta_with_the_chemical_potential_shifted_by_eV": {"-0.2": 6.11, "-0.1": 5.41, "+0.1": 5.51, "+0.2": 5.85}, "percent_in_the_up_spin": 54, "conductivity_over_the_bulk's_if_all_states_had_one_lifetime": 0.225}}, "density_of_states_at_the_chemical_potential_per_eV_and_atom_of_the_conductor": 0.531, "the_bulk's_density_of_states": 0.339, "work_function_eV": 4.32, "excess_energy_eV_per_atom": 0.752, "excess_energy_per_nominal_surface_J_m2": 2.6, "moments_in_the_atoms'_spheres_muB": {"least": 0.0, "most": 0.47, "sum": 0.91}}, "RPBE": {"lengths_scaled_by": 1.0121, "ballistic_conductance_along": {"[110]": {"in_quanta_of_2e2_over_h": 4.33, "per_area_of_the_cross_section_per_fOhm_m2": 0.301, "the_bulk's_per_fOhm_m2": 0.557, "over_the_bulk's": 0.54, "quanta_with_the_chemical_potential_shifted_by_eV": {"-0.2": 5.97, "-0.1": 5.19, "+0.1": 5.21, "+0.2": 6.02}, "percent_in_the_up_spin": 55, "conductivity_over_the_bulk's_if_all_states_had_one_lifetime": 0.237}}, "density_of_states_at_the_chemical_potential_per_eV_and_atom_of_the_conductor": 0.475, "the_bulk's_density_of_states": 0.349, "work_function_eV": 4.18, "excess_energy_eV_per_atom": 0.642, "excess_energy_per_nominal_surface_J_m2": 2.16, "moments_in_the_atoms'_spheres_muB": {"least": 0.0, "most": 0.55, "sum": 1.01}}, "PBEsol+SOC": {"no_result": "It's magnetic in PBEsol, and we added spin–orbit coupling only where there are no moments."}}, "agreement_on_the_conductance_per_area": {"[110]": {"range_across_methods_as_percent_of_their_mean": 12, "it_is": "below the bulk's in every method"}}, "inside_the_wire": {"about": "In r²SCAN. The shares of the conductance along [110] weigh each state by its projections on the atoms' spheres, which favour d orbitals.", "a_bond_joins_atoms_of_the_ideal_cut_within_A": 3.2, "percent_of_the_bulk's_bonds_lost": 23, "mean_change_in_a_bond's_length_percent": -1.0, "widest_distance_across_between_nuclei_A": 10.9, "percent_of_atoms_that_lost_a_bond": 69, "percent_of_the_conductance_on_those": 90}, "structure_in_r²SCAN": {"repeat_A": [[4.3928, 0.0, 0.0]], "currents'_directions": {"[110]": [1.0, 0.0, 0.0]}, "atoms_A": [["Os", 2.196, 5.541, 9.889], ["Al", 0.0, 5.41, 11.122], ["Os", 0.0, 7.631, 9.885], ["Al", 0.0, 5.418, 8.357], ["Al", 2.196, 7.788, 11.098], ["Al", 2.196, 7.638, 8.378], ["Al", 2.196, 5.59, 12.535], ["Os", 0.0, 3.272, 9.89], ["Al", 2.196, 3.36, 11.131], ["Al", 0.0, 7.62, 12.496], ["Al", 2.196, 3.567, 8.449], ["Os", 2.196, 5.501, 6.784], ["Os", 0.0, 7.533, 6.84], ["Al", 0.0, 3.093, 12.646], ["Os", 0.0, 5.448, 13.831], ["Os", 2.196, 9.849, 9.788], ["Al", 0.0, 9.957, 11.123], ["Os", 2.196, 7.787, 13.806], ["Al", 0.0, 9.848, 8.422], ["Os", 0.0, 3.053, 6.783], ["Al", 0.0, 5.34, 5.635], ["Al", 2.196, 10.089, 12.486], ["Os", 2.196, 3.375, 13.727], ["Al", 2.196, 7.737, 5.648], ["Os", 2.196, 1.19, 9.693], ["Al", 0.0, 0.839, 10.909], ["Os", 2.196, 9.738, 7.019], ["Al", 0.0, 0.872, 8.314], ["Al", 2.196, 3.406, 5.493], ["Al", 2.196, 5.593, 15.116], ["Os", 0.0, 9.706, 13.722], ["Al", 2.196, 1.191, 12.431], ["Al", 0.0, 7.636, 15.128], ["Os", 2.196, 1.556, 7.226], ["Al", 0.0, 9.83, 5.804]], "their_moments_muB": [0.0, 0.0, 0.0, 0.0, 0.0, 0.0, 0.0, 0.02, 0.0, 0.0, -0.01, 0.02, -0.01, 0.0, 0.0, -0.01, 0.0, -0.01, 0.0, 0.32, 0.0, 0.0, 0.08, 0.0, 0.08, 0.0, 0.0, 0.01, 0.0, 0.0, -0.02, 0.0, 0.0, 0.76, 0.0]}, "notes_on_the_results": {"doubts": ["An atom moved by 0.6 Å from the ideal cut, so this has partly rebuilt itself, and may no longer have the named faces or the crystal's packing.", "It has moments in r²SCAN, unlike the bulk in these runs. r²SCAN tends to overestimate a metal's moments, so they may be too large or spurious.", "Its moments gain only 27 meV, on few k-points, and weren't checked on denser ones, which removed some such gains in other wires."]}, "run_times": ["r²SCAN relaxation of a bulk crystal, in VASP, 2 runs (5 atoms): 570 to 587 s each on 16 vCPUs (AMD EPYC, Intel Xeon).", "r²SCAN bands of a bulk crystal, in VASP (5 atoms): 2,963 s on 32 vCPUs (AMD EPYC).", "PBEsol relaxation of a bulk crystal, in VASP, 2 runs (5 atoms): 87 to 147 s each on 16 vCPUs (AMD EPYC).", "PBEsol bands of a bulk crystal, in VASP (5 atoms): 611 s on 32 vCPUs (AMD EPYC).", "RPBE relaxation of a bulk crystal, in VASP, 2 runs (5 atoms): 107 to 230 s each on 16 vCPUs (AMD EPYC).", "RPBE bands of a bulk crystal, in VASP (5 atoms): 566 s on 32 vCPUs (AMD EPYC).", "PBEsol bands with spin–orbit coupling of a bulk crystal, in VASP (5 atoms): 3,142 s on 32 vCPUs (Intel Xeon).", "PBEsol relaxation of a wire, in VASP, 2 runs (35 atoms): 1,372 to 1,598 s each on 32 vCPUs (Intel Xeon).", "r²SCAN relaxation of a wire, in VASP, 2 runs (35 atoms): 1,266 to 2,610 s each on 32 vCPUs (AMD EPYC).", "r²SCAN single point of a wire, in VASP, 3 runs (35 atoms): 1,282 to 2,739 s each on 32 vCPUs (AMD EPYC, Intel Xeon).", "r²SCAN relaxation of a wire, in VASP, which ended unfinished (35 atoms): 5,642 s on 32 vCPUs (AMD EPYC).", "r²SCAN bands of a wire, in VASP (35 atoms): 5,561 s on 32 vCPUs (AMD EPYC).", "r²SCAN single point of a bulk crystal, in VASP (5 atoms): 1,070 s on 16 vCPUs (AMD EPYC).", "PBEsol bands of a wire, in VASP (35 atoms): 2,128 s on 32 vCPUs (AMD EPYC).", "PBEsol single point of a wire, in VASP (35 atoms): 425 s on 32 vCPUs (AMD EPYC).", "PBEsol single point of a bulk crystal, in VASP (5 atoms): 477 s on 16 vCPUs (AMD EPYC).", "RPBE bands of a wire, in VASP (35 atoms): 3,302 s on 32 vCPUs (Intel Xeon).", "RPBE single point of a wire, in VASP (35 atoms): 526 s on 32 vCPUs (Intel Xeon).", "RPBE single point of a bulk crystal, in VASP (5 atoms): 365 s on 16 vCPUs (Intel Xeon)."]}